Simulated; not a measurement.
{"material": "Al(111) on Pt₂Si(112) (ThH₂ structure)", "family": "metal films on ceramics with which they would react", "design": {"metal": "Al(111)", "substrate": "Pt2Si(112)"}, "interface": "Al(111) on Pt₂Si(112) (ThH₂ structure)", "metal_structure": "fcc", "model": "A clean film on a clean face, at 0 K. It is strained to a common cell with at least six of its atoms to a layer, and never to a smaller one or a multiple of that, even where the two lattices match, so it usually meets the face at many different sites. The work of adhesion is the work to part them, or twice the metal's surface energy if that is less. The contact angle follows from it by the Young–Dupré equation.", "method": "r²SCAN+rVV10 with PAW at 450 eV, in the DFT code. The learned potential PET-MAD searched for the face's reconstruction and the film's placing, and DFT relaxed the lowest that it found, with the ceramic's lower half held and the film's outer layers rigid. There is no dipole correction. Each material's crystal and surface energy, and an insulator's band edges, were calculated once beforehand, and aren't among this design's timed runs.", "check_against_measurements": {"summary": "This method failed its check. On 45 pairs that would react, changes in the work of adhesion were 1.3 J/m² from those of liquid drops, mostly read at second hand, where 0.45 was allowed and predicting none gives 0.94. Under half of the large changes had the right sign. The drops' works were divided by 0.78, for temperature. A real drop lies on the products of its reaction, while this film lies on the unreacted crystal. The angle was not scored, and the height and any barrier are unchecked.", "properties": {}}, "work_of_adhesion_J_per_m2": 2.06, "work_to_part_J_per_m2": 2.86, "work_to_part_before_sides_relax_J_per_m2": 3.25, "work_to_part_by_PET_MAD_J_per_m2": 2.55, "given_back_as_sides_relax_J_per_m2": {"film": 0.11, "ceramic": 0.28}, "contact_angle_degrees": 0, "metal_surface_energy_J_per_m2": 1.03, "ceramic_surface_energy_mean_of_both_faces_J_per_m2": 1.81, "first_layer_above_highest_ceramic_atom_angstrom": 2.01, "first_layer_to_nearest_ceramic_atom": {"Al–Si": {"least_angstrom": 2.61, "mean_angstrom": 2.97, "film_atoms": 16, "film_atoms_near_the_least": 11, "near_means_within_angstrom": 0.35}, "Al–Pt": {"least_angstrom": 2.48, "mean_angstrom": 2.57, "film_atoms": 16, "film_atoms_near_the_least": 16, "near_means_within_angstrom": 0.35}}, "in_the_top_angstrom_of_a_cell_of_the_bare_face": "1 Si and 2 Pt", "area_angstrom2": 113.2, "film_principal_strains": [0.0405, -0.0137], "angle_as_laid_between_film_shortest_in_plane_bond_and_face_shortest_repeat_degrees": 28.7, "k_mesh": [5, 2, 1], "crystals": ["Pt₂Si is indexed in I4/mmm, with a = 3.935 Å, c = 5.933 Å, as DFT relaxed it. It started from the Crystallography Open Database's entry 1539010, which PET-MAD relaxed first."], "structure_relaxed_by_PET_MAD": {"cell_angstrom": [[-5.564, 0.0, 0.0], [0.0, -20.335, 0.0], [0.0, 0.0, 28.242]], "elements": ["Si", "Si", "Si", "Si", "Si", "Pt", "Pt", "Pt", "Pt", "Pt", "Pt", "Pt", "Pt", "Pt", "Pt", "Si", "Si", "Si", "Si", "Si", "Pt", "Pt", "Pt", "Pt", "Pt", "Pt", "Pt", "Pt", "Pt", "Pt", "Si", "Si", "Si", "Si", "Si", "Pt", "Pt", "Pt", "Pt", "Pt", "Pt", "Pt", "Pt", "Pt", "Pt", "Pt", "Pt", "Pt", "Pt", "Pt", "Pt", "Pt", "Pt", "Pt", "Pt", "Si", "Si", "Si", "Si", "Si", "Pt", "Pt", "Pt", "Pt", "Pt", "Pt", "Pt", "Pt", "Pt", "Pt", "Si", "Si", "Si", "Si", "Si", "Al", "Al", "Al", "Al", "Al", "Al", "Al", "Al", "Al", "Al", "Al", "Al", "Al", "Al", "Al", "Al", "Al", "Al", "Al", "Al", "Al", "Al", "Al", "Al", "Al", "Al", "Al", "Al", "Al", "Al", "Al", "Al", "Al", "Al", "Al", "Al", "Al", "Al", "Al", "Al", "Al", "Al", "Al", "Al", "Al", "Al", "Al", "Al", "Al", "Al", "Al", "Al", "Al", "Al", "Al", "Al", "Al", "Al", "Al", "Al", "Al", "Al", "Al", "Al"], "positions_angstrom": [[-2.785, -13.846, 5.5], [-2.785, -9.779, 5.5], [-2.785, -5.712, 5.5], [-2.785, -1.645, 5.5], [-2.785, -17.913, 5.5], [-4.129, -15.879, 5.642], [-4.129, -11.812, 5.642], [-4.129, -7.745, 5.642], [-4.129, -3.678, 5.642], [-4.129, -19.946, 5.642], [-1.443, -15.879, 5.645], [-1.443, -11.812, 5.645], [-1.443, -7.745, 5.645], [-1.443, -3.678, 5.645], [-1.443, -19.946, 5.645], [-0.001, -15.878, 7.542], [-0.001, -11.811, 7.542], [-0.001, -7.744, 7.542], [-0.001, -3.677, 7.542], [-0.001, -19.945, 7.542], [-1.387, -13.844, 7.583], [-1.387, -9.778, 7.583], [-1.387, -5.711, 7.583], [-1.387, -1.644, 7.583], [-1.387, -17.912, 7.583], [-4.179, -13.844, 7.583], [-4.179, -9.777, 7.583], [-4.179, -5.71, 7.583], [-4.179, -1.644, 7.583], [-4.179, -17.911, 7.583], [-2.782, -13.844, 9.574], [-2.782, -9.777, 9.574], [-2.782, -5.71, 9.574], [-2.782, -1.643, 9.574], [-2.782, -17.911, 9.574], [-4.173, -15.877, 9.574], [-4.173, -11.81, 9.574], [-4.173, -7.743, 9.574], [-4.173, -3.676, 9.574], [-4.173, -19.944, 9.574], [-1.391, -15.877, 9.574], [-1.391, -11.81, 9.574], [-1.391, -7.743, 9.574], [-1.391, -3.676, 9.574], [-1.391, -19.944, 9.574], [-1.493, -13.858, 11.596], [-1.387, -9.76, 11.62], [-1.301, -5.707, 11.614], [-1.289, -1.634, 11.526], [-1.421, -17.938, 11.65], [-4.32, -13.853, 11.504], [-4.186, -9.797, 11.622], [-4.09, -5.714, 11.659], [-4.113, -1.617, 11.588], [-4.213, -17.898, 11.626], [-0.09, -15.9, 11.674], [-0.071, -11.8, 11.672], [0.051, -7.737, 11.688], [0.08, -3.689, 11.667], [0.032, -19.928, 11.712], [-4.423, -15.828, 13.843], [-4.386, -11.883, 13.85], [-4.02, -7.746, 13.78], [-3.973, -3.583, 13.759], [-4.092, -20.026, 13.893], [-1.604, -15.79, 13.812], [-1.56, -11.983, 13.791], [-1.222, -7.822, 13.851], [-1.162, -3.521, 13.824], [-1.27, -19.925, 13.92], [-3.029, -13.865, 13.447], [-2.779, -9.877, 13.565], [-2.612, -5.667, 13.613], [-2.627, -1.592, 13.452], [-2.846, -17.898, 13.584], [-4.595, -13.913, 15.687], [-3.148, -31.664, 15.951], [-5.309, -19.136, 15.906], [-3.181, -16.52, 15.917], [-7.332, -13.933, 15.81], [-5.939, -31.758, 15.907], [-5.263, -24.276, 15.893], [-3.894, -21.773, 15.825], [-8.086, -19.133, 15.978], [-5.95, -16.47, 15.87], [-5.175, -29.174, 15.743], [-3.851, -26.677, 15.922], [-8.069, -24.302, 15.923], [-6.622, -21.801, 15.704], [-7.943, -29.101, 15.947], [-6.592, -26.645, 15.87], [-6.218, -14.886, 18.129], [-4.852, -32.701, 18.159], [-6.514, -20.03, 18.165], [-4.92, -17.447, 18.152], [-3.439, -14.847, 18.067], [-7.636, -32.692, 18.167], [-6.527, -25.05, 18.196], [-5.16, -22.537, 18.112], [-3.744, -20.034, 18.17], [-7.699, -17.441, 18.179], [-6.413, -30.137, 18.125], [-5.125, -27.624, 18.144], [-3.752, -25.053, 18.205], [-7.928, -22.519, 18.068], [-3.647, -30.119, 18.167], [-7.9, -27.56, 18.165], [-7.804, -15.782, 20.439], [-6.413, -13.24, 20.439], [-7.804, -20.865, 20.439], [-6.413, -18.324, 20.439], [-5.022, -15.782, 20.439], [-3.631, -13.24, 20.439], [-7.804, -25.949, 20.439], [-6.413, -23.407, 20.439], [-5.022, -20.865, 20.439], [-3.631, -18.324, 20.439], [-7.804, -31.033, 20.439], [-6.413, -28.491, 20.439], [-5.022, -25.949, 20.439], [-3.631, -23.407, 20.439], [-5.022, -31.033, 20.439], [-3.631, -28.491, 20.439], [-5.022, -14.087, 22.742], [-3.631, -31.88, 22.742], [-5.022, -19.171, 22.742], [-3.631, -16.629, 22.742], [-7.804, -14.087, 22.742], [-6.413, -31.88, 22.742], [-5.022, -24.254, 22.742], [-3.631, -21.713, 22.742], [-7.804, -19.171, 22.742], [-6.413, -16.629, 22.742], [-5.022, -29.338, 22.742], [-3.631, -26.796, 22.742], [-7.804, -24.254, 22.742], [-6.413, -21.713, 22.742], [-7.804, -29.338, 22.742], [-6.413, -26.796, 22.742]]}, "structure_relaxed_by_DFT": {"cell_angstrom": [[-5.564, 0.0, 0.0], [0.0, -20.335, 0.0], [0.0, 0.0, 28.242]], "elements": ["Si", "Si", "Si", "Si", "Si", "Pt", "Pt", "Pt", "Pt", "Pt", "Pt", "Pt", "Pt", "Pt", "Pt", "Si", "Si", "Si", "Si", "Si", "Pt", "Pt", "Pt", "Pt", "Pt", "Pt", "Pt", "Pt", "Pt", "Pt", "Si", "Si", "Si", "Si", "Si", "Pt", "Pt", "Pt", "Pt", "Pt", "Pt", "Pt", "Pt", "Pt", "Pt", "Pt", "Pt", "Pt", "Pt", "Pt", "Pt", "Pt", "Pt", "Pt", "Pt", "Si", "Si", "Si", "Si", "Si", "Pt", "Pt", "Pt", "Pt", "Pt", "Pt", "Pt", "Pt", "Pt", "Pt", "Si", "Si", "Si", "Si", "Si", "Al", "Al", "Al", "Al", "Al", "Al", "Al", "Al", "Al", "Al", "Al", "Al", "Al", "Al", "Al", "Al", "Al", "Al", "Al", "Al", "Al", "Al", "Al", "Al", "Al", "Al", "Al", "Al", "Al", "Al", "Al", "Al", "Al", "Al", "Al", "Al", "Al", "Al", "Al", "Al", "Al", "Al", "Al", "Al", "Al", "Al", "Al", "Al", "Al", "Al", "Al", "Al", "Al", "Al", "Al", "Al", "Al", "Al", "Al", "Al", "Al", "Al", "Al", "Al"], "positions_angstrom": [[-2.785, -13.846, 5.5], [-2.785, -9.779, 5.5], [-2.785, -5.712, 5.5], [-2.785, -1.645, 5.5], [-2.785, -17.913, 5.5], [-4.129, -15.879, 5.642], [-4.129, -11.812, 5.642], [-4.129, -7.745, 5.642], [-4.129, -3.678, 5.642], [-4.129, -19.946, 5.642], [-1.443, -15.879, 5.645], [-1.443, -11.812, 5.645], [-1.443, -7.745, 5.645], [-1.443, -3.678, 5.645], [-1.443, -19.946, 5.645], [-0.001, -15.878, 7.542], [-0.001, -11.811, 7.542], [-0.001, -7.744, 7.542], [-0.001, -3.677, 7.542], [-0.001, -19.945, 7.542], [-1.387, -13.844, 7.583], [-1.387, -9.778, 7.583], [-1.387, -5.711, 7.583], [-1.387, -1.644, 7.583], [-1.387, -17.912, 7.583], [-4.179, -13.844, 7.583], [-4.179, -9.777, 7.583], [-4.179, -5.71, 7.583], [-4.179, -1.644, 7.583], [-4.179, -17.911, 7.583], [-2.782, -13.844, 9.574], [-2.782, -9.777, 9.574], [-2.782, -5.71, 9.574], [-2.782, -1.643, 9.574], [-2.782, -17.911, 9.574], [-4.173, -15.877, 9.574], [-4.173, -11.81, 9.574], [-4.173, -7.743, 9.574], [-4.173, -3.676, 9.574], [-4.173, -19.944, 9.574], [-1.391, -15.877, 9.574], [-1.391, -11.81, 9.574], [-1.391, -7.743, 9.574], [-1.391, -3.676, 9.574], [-1.391, -19.944, 9.574], [-1.466, -13.861, 11.565], [-1.4, -9.756, 11.6], [-1.32, -5.708, 11.616], [-1.3, -1.63, 11.523], [-1.418, -17.93, 11.625], [-4.288, -13.854, 11.523], [-4.198, -9.788, 11.593], [-4.099, -5.716, 11.627], [-4.128, -1.627, 11.557], [-4.203, -17.892, 11.612], [-0.08, -15.905, 11.63], [-0.069, -11.794, 11.608], [0.04, -7.733, 11.649], [0.073, -3.7, 11.618], [0.033, -19.918, 11.648], [-4.403, -15.804, 13.756], [-4.372, -11.893, 13.723], [-4.044, -7.738, 13.701], [-3.982, -3.589, 13.662], [-4.093, -20.01, 13.74], [-1.596, -15.813, 13.696], [-1.567, -11.894, 13.626], [-1.252, -7.811, 13.778], [-1.188, -3.519, 13.733], [-1.284, -19.951, 13.791], [-2.967, -13.847, 13.479], [-2.819, -9.838, 13.557], [-2.625, -5.668, 13.626], [-2.653, -1.604, 13.459], [-2.843, -17.905, 13.587], [-4.594, -13.919, 15.646], [-3.184, -31.651, 15.853], [-5.252, -19.155, 15.789], [-3.206, -16.547, 15.84], [-7.346, -13.946, 15.797], [-5.963, -31.805, 15.775], [-5.265, -24.23, 15.79], [-3.877, -21.697, 15.812], [-8.002, -19.111, 15.9], [-5.97, -16.456, 15.772], [-5.157, -29.178, 15.674], [-3.838, -26.695, 15.888], [-8.072, -24.296, 15.837], [-6.616, -21.764, 15.672], [-7.914, -29.113, 15.893], [-6.584, -26.657, 15.826], [-6.246, -14.909, 18.086], [-4.878, -32.713, 18.084], [-6.472, -20.031, 18.091], [-4.929, -17.466, 18.07], [-3.477, -14.876, 18.028], [-7.66, -32.7, 18.094], [-6.506, -25.059, 18.125], [-5.138, -22.539, 18.069], [-3.709, -20.02, 18.098], [-7.704, -17.451, 18.133], [-6.406, -30.164, 18.043], [-5.121, -27.634, 18.093], [-3.735, -25.06, 18.141], [-7.907, -22.514, 18.042], [-3.64, -30.125, 18.12], [-7.888, -27.568, 18.108], [-7.8, -15.779, 20.382], [-6.409, -13.237, 20.382], [-7.8, -20.863, 20.382], [-6.409, -18.321, 20.382], [-5.018, -15.779, 20.382], [-3.626, -13.237, 20.382], [-7.8, -25.947, 20.382], [-6.409, -23.405, 20.382], [-5.018, -20.863, 20.382], [-3.626, -18.321, 20.382], [-7.8, -31.03, 20.382], [-6.409, -28.488, 20.382], [-5.018, -25.947, 20.382], [-3.626, -23.405, 20.382], [-5.018, -31.03, 20.382], [-3.626, -28.488, 20.382], [-5.018, -14.085, 22.686], [-3.626, -31.878, 22.686], [-5.018, -19.168, 22.686], [-3.626, -16.626, 22.686], [-7.8, -14.085, 22.686], [-6.409, -31.878, 22.686], [-5.018, -24.252, 22.686], [-3.626, -21.71, 22.686], [-7.8, -19.168, 22.686], [-6.409, -16.626, 22.686], [-5.018, -29.336, 22.686], [-3.626, -26.794, 22.686], [-7.8, -24.252, 22.686], [-6.409, -21.71, 22.686], [-7.8, -29.336, 22.686], [-6.409, -26.794, 22.686]]}, "work_of_adhesion_is_capped": "The calculated work to part is larger than the metal's own work of cohesion, so the work of adhesion is the latter. The work to part is the interface's, and a margin of under about 0.1 J/m² doesn't settle which would break first.", "notes_on_the_results": {"warnings": ["By PET-MAD's energies of known phases, these two would react, by 0.52 eV an atom. This is their contact before any new phase has grown."]}, "run_times": ["search of a film's placings with PET-MAD (139 atoms): 76 s on 16 vCPUs (AMD EPYC).", "r²SCAN+rVV10 relaxation of a slab, 5 runs (64 to 139 atoms): 59 to 1,033 s each on 16 vCPUs (AMD EPYC, Intel Xeon)."]}